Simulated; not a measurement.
{"formula": "WO3", "space_group": "P-42_1m", "property": "a calculation that gave no result", "of": {"calculation": "a search for hops in a learned potential", "settings": {"ion": "O", "by": "vacancy"}}, "method": {"name": "a search for hops in a learned potential, for the crystal as relaxed in r²SCAN", "program": "UPET 0.3.1, and the DFT code"}, "notes": ["The remaining notes are on the crystal's structure and ground state.", "The gap in r²SCAN is typically 20 to 30% too narrow, by our tests."], "structure": {"cell": {"a": 7.563, "c": 3.901}, "sites": [["W", "4e", 0.2309, 0.7309, 0.0599], ["O", "4e", 0.2437, 0.7437, 0.5093], ["O", "8f", 0.0057, 0.2509, 0.005]], "relaxed_in": "r²SCAN", "starting_structure": "a calculated one from the Materials Project"}, "ground_state": {"method": "r²SCAN", "program": "dft", "energy_above_hull_meV_per_atom": 0, "magnetic_order": "none"}, "notes_on_the_results": {"notes": ["No barrier is given for O by vacancies, since the search in the learned potential failed to reach the saddle of a hop that may decide the barrier, and a second search, in PET-OMat, gave no sound path either. So DFT had no sound path to calculate. The search ran in the learned potential PET-MAD, in a supercell of 64 atoms that repeats every 10.7 Å, with the crystal's lattice held. The vacancy and its saddles were then relaxed again in a cell of 320 atoms (15.6 Å), whose energies are given. The potential has no notion of charge. The vacancy is lowest at O2. It is 0.15 eV higher at O1. Energies are counted from the vacancy's lowest form. The vacancy's lowest hops are one from O2 to O1, of 2.73 Å along ⟨102⟩, with its saddle at 0.20 eV (0.41 in the smaller cell); one from O2 to O1, of 2.76 Å along ⟨102⟩, at 0.52 eV; one from O2 to O2, of 2.60 Å along ⟨110⟩, at 0.52 eV; one from O2 to O2, of 2.68 Å along ⟨110⟩, at 0.57 eV; one from O2 to O2, of 2.73 Å along ⟨110⟩, at 0.58 eV (0.82 in the smaller cell). Of 13 candidate hops, 6 were followed to a saddle. As the potential relaxes them, without DFT, the hops that it followed to a saddle cross the crystal in the ab plane at 0.52 eV, which is at best an upper limit. That figure doesn't count as a value. Halfway along, and roughly relaxed by the potential in the smaller cell, one hop whose saddle wasn't reached lies at 2.37 eV. The search broke down there, so that is no result. Its band had its highest image at 18.99 eV when given up, which is no result either. Every barrier, place, length and energy here, but the perfect crystal's, comes from structures that the learned potential relaxed and DFT didn't. Fixed settings of the search for hops, unless a run says otherwise: BFGS relaxes the defect's forms to 0.015 eV/Å or for 150 steps, whichever comes first. Each hop is first relaxed halfway along, in up to 5 of the roomiest ways past the atoms in between. Only hops that may bear on a barrier, and a few more, get a band, by one of those ways. Another way gets one only if its middle lies below that band's top, so a lower way can be missed. A band starts with 5 to 9 images between its ends, and has springs of 1 eV/Å² and the improved tangent. FIRE moves it to 0.3 eV/Å or for 25 steps, and then, with its top image climbing and looser limits for the others, to 0.04 eV/Å or for 80 steps. A band that passes a resting place is split there. A top image that hasn't settled is then moved on its own, by BFGS. A hop is given up if its ends relax to other places, if over 0.12 eV/Å is left on its top image, or if an atom jumps over 2.2 Å between images. In a larger cell BFGS relaxes each form and saddle to 0.01 eV/Å or for 110 steps, with a saddle kept from moving along its band. Any band still running 120 minutes into the search is stopped, and so is any relaxation at 180 minutes. Within one search, any second potential only recalculates the energies, with no atom moved, and its figures aren't given here."]}, "run_times": {"this_calculation": ["The learned potential PET-MAD, relaxations and nudged elastic bands for a vacancy's hops, then single points of the smaller cell in PET-OMat (63 atoms, at least 6 paths, minima and saddles relaxed again with 319 atoms): 20 min on 16 vCPUs (AMD EPYC).", "The learned potential PET-OMat, relaxations and nudged elastic bands for a vacancy's hops, unfinished (63 atoms): 21 s on 16 vCPUs (AMD EPYC).", "Together these used 5.3 vCPU-hours."]}}